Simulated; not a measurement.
{"formula": "TlGeI2Br", "space_group": "I4cm", "property": "orbital make-up of the electronic states", "method": {"name": "r²SCAN+rVV10, with Löwdin's projections of the states", "program": "our DFT code", "known_error": "In our tests on 61 crystals, our DFT code and VASP agreed within 0.05 eV on a centre and 1 point on a share nine times in ten, but another choice of orbitals often changes a share by 10 to 60% of itself, and typically moves a centre by 0.1 eV, or by 0.3 for an early metal's d and 0.7 for a metal's p."}, "notes": ["Our DFT code projects the states on free atoms' orbitals, made orthogonal by Löwdin's method, and our own script averages over energy, so counts and shares are approximate.", "A shell's centre is the mean energy of the middle 80% of its filled states, over all its element's atoms, and its marks are the means around their 10% and 90% points. Its count includes its share of the bonds, so a formally empty shell has one too.", "Energies are from the valence-band top, and states are counted down to −17 eV. A shell may have gaps between its marks, so its centre is a mean and needn't be a level. Weight in a distant band can pull a mark far out, and the centre too.", "The shares of the highest filled and the lowest empty state are means over any states that are degenerate with them. Those within 0.3 eV can differ, since a flatter band nearby can outweigh that state.", "The rest of the states lies in shells that aren't named, such as most elements' outer s, or in no orbital, as between the atoms.", "These states are calculated without spin–orbit coupling, which would split Br 4p, I 5p and Tl 6p.", "The remaining notes are on the crystal's structure and ground state.", "Without spin–orbit coupling, the gap in r²SCAN+rVV10 of a halide of Tl or Pb is typically about 10% too narrow.", "With spin–orbit coupling a gap in r²SCAN+rVV10 is usually too narrow, so it needn't be nearer the real one than the gap without."], "values": {"filled_shells": {"Tl 6s": {"electrons_per_atom": 2.0, "centre_eV": -5.56, "lower_mark_eV": -6.1, "upper_mark_eV": -2.5}, "Tl 6p": {"electrons_per_atom": 0.8, "centre_eV": null, "lower_mark_eV": null, "upper_mark_eV": -2.2}, "Ge 4s": {"electrons_per_atom": 1.9, "centre_eV": -7.42, "lower_mark_eV": -11.3, "upper_mark_eV": -1.4}, "Ge 4p": {"electrons_per_atom": 1.9, "centre_eV": null, "lower_mark_eV": null, "upper_mark_eV": -2.3}, "I 5p": {"electrons_per_atom": 5.2, "centre_eV": -2.79, "lower_mark_eV": -5.1, "upper_mark_eV": -1.6}, "Br 4p": {"electrons_per_atom": 5.3, "centre_eV": -3.34, "lower_mark_eV": -5.6, "upper_mark_eV": -2.1}}, "shares_within_0.3_eV_of_the_valence_band_top_percent": {"I 5p": 46, "Ge 4s": 31, "Br 4p": 12, "Ge 4p": 9, "the rest": 2}, "shares_within_0.3_eV_of_the_conduction_band_bottom_percent": {"Ge 4p": 72, "I 5p": 9, "Tl 6p": 4, "Br 4p": 2, "the rest": 11}, "shares_of_the_highest_filled_state_percent": {"I 5p": 49, "Ge 4s": 35, "Br 4p": 14, "Ge 4p": 1, "the rest": 1}, "shares_of_the_lowest_empty_state_percent": {"Ge 4p": 77, "I 5p": 8, "Br 4p": 2, "Tl 6p": 1, "the rest": 12}}, "structure": {"cell": {"a": 8.098, "c": 11.17}, "sites": [["Tl", "4b", 0.5, 0, 0], ["Ge", "4a", 0, 0, 0.2277], ["I", "8c", 0.1921, 0.6921, 0.2498], ["Br", "4a", 0, 0, 0.0046]], "relaxed_in": "r²SCAN+rVV10", "starting_structure": "a calculated one from the Alexandria database"}, "ground_state": {"method": "r²SCAN+rVV10", "program": "our DFT code", "energy_above_hull_meV_per_atom": 55, "magnetic_order": "none"}, "notes_on_the_results": {"notes": ["Part of Tl 6p lies far down, among the s bands, which pull its lower mark down to −13.6 eV, and can pull its centre too, which comes out at −4.53 eV, so neither is given as a value.", "Part of Ge 4p lies far down, among the s bands, which pull its lower mark down to −13.6 eV, and can pull its centre too, which comes out at −5.12 eV, so neither is given as a value."]}, "run_times": {"this_property": ["Our DFT code, r²SCAN+rVV10 single point with density of states (10 atoms, 5×5×5 k-mesh, 10×10×10 k-mesh for the density of states): 77 s on 16 vCPUs (Intel Xeon)."]}}